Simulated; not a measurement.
{"formula": "HfZrPt4Al2", "space_group": "P-6m2", "property": "electric field gradients and quadrupole couplings", "method": {"name": "r²SCAN", "program": "dft", "known_error": "These runs use's own PAW data, which differ from the ground state's."}, "notes": ["The gradients are for atoms at rest. Vzz is the tensor's principal value of largest size. A coupling is the size of eQVzz/h, for the isotope's tabulated quadrupole moment Q (Stone, IAEA, INDC(NDS)-0833, 2021). A site's number counts its element's sites in the structure's order.", "Spin–orbit coupling is left out, which can move the gradients at and beside Hf and Pt. In our tests it moved some heavy elements' by next to nothing, and Bi's in Bi₂Se₃ by over half."], "caution": "Some of these results are doubtful; see the notes after them.", "values": {"sites": {"Hf": {"Vzz_1e21_V_per_m2": -19.2, "asymmetry": 0.0, "isotope": "177Hf", "quadrupole_coupling_size_MHz": 1569, "highest_NQR_line_MHz": 336}, "Zr": {"Vzz_1e21_V_per_m2": -8.4, "asymmetry": 0.0, "isotope": "91Zr", "quadrupole_coupling_size_MHz": 35.7, "highest_NQR_line_MHz": 10.7}, "Pt1": {"Vzz_1e21_V_per_m2": -10.9, "asymmetry": 0.0, "Vzz_axis": "along c (towards a neighbouring Pt)"}, "Pt2": {"Vzz_1e21_V_per_m2": -13.2, "asymmetry": 0.0, "Vzz_axis": "along c (towards a neighbouring Pt)"}, "Al": {"Vzz_1e21_V_per_m2": 4.13, "asymmetry": 0.0, "isotope": "27Al", "quadrupole_coupling_size_MHz": 14.6, "highest_NQR_line_MHz": 4.39}}}, "structure": {"cell": {"a": 4.264, "c": 8.659}, "sites": [["Hf", "1a", 0, 0, 0], ["Zr", "1d", "1/3", "2/3", 0.5], ["Pt", "2g", 0, 0, 0.3361], ["Pt", "2h", "1/3", "2/3", 0.1616], ["Al", "2i", "2/3", "1/3", 0.2494]], "relaxed_in": "r²SCAN", "starting_structure": "a calculated one from the Open Quantum Materials Database"}, "ground_state": {"method": "r²SCAN", "program": "dft", "energy_above_hull_meV_per_atom": 0, "magnetic_order": "none"}, "notes_on_the_results": {"notes": ["By Löwdin's projections in the DFT code, Pt1's d orbitals hold 8.95 electrons, and dxy + dx²−y² − (dxz + dyz)/2 − dz² is −0.03, with z along the axis of Vzz; Pt2's d orbitals hold 8.95 electrons, and dxy + dx²−y² − (dxz + dyz)/2 − dz² is −0.04, with z along the axis of Vzz. These counts move charge from anions to cations, so they compare only between sites with like neighbours, and to about 0.03 electron. A positive imbalance makes Vzz more positive, but uneven p orbitals, which aren't counted, often outweigh it.", "The gradient at Pt1 and Pt2 is what is left of large parts that cancel.", "At Hf, Zr and Al, a coarser mesh of k-points may change the gradient by up to a quarter, or by 0.04 × 10²¹ V/m² where it is small.", "We haven't compared a gradient at Pt1 and Pt2 with measurement, so the known error doesn't cover it."]}, "run_times": {"this_property": ["r²SCAN single point with electric field gradients (8 atoms, 3,610 k-points): 1.8 min on 4 vCPUs (Intel Xeon).", "r²SCAN single point with electric field gradients on a coarser k-mesh as a check (8 atoms, 1,800 k-points): 90 s on 4 vCPUs (Intel Xeon).", "r²SCAN single point (8 atoms, 864 k-points): 33 s on 4 vCPUs (AMD EPYC).", "Together these used 15 vCPU-minutes."]}}